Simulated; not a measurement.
{"formula": "C24H12I4N2", "space_group": "P-1", "property": "relaxed structure and formation energy", "method": {"name": "r²SCAN+rVV10", "program": "dft", "known_error": "On molecular and organic crystals with hydrogen in our tests, none with a Hubbard U, it put 14 formation energies 0.1 eV per atom below their measured enthalpies, and made volumes 5% too small, on average. Its competing phases and elements may have used any of our builds. Put on one zero, their energies agreed within 0.13 meV per atom in nine of ten, but about one magnetic run in fifty ended in another state."}, "notes": ["The values with spin–orbit coupling rest on a further run, with no atom moved. All the others leave it out.", "The hull is built from a list of measured and predicted phases of these elements, in the same method. Most of those were relaxed by a learned potential and then loosely by DFT, which in a few left the potential's cell as it was.", "The formation energy leaves out zero-point energy, which matters with so much hydrogen.", "The cohesive energy is relative to free atoms, and not to free molecules.", "An organic compound can lie far above the hull and still keep, since its bonds change only over high barriers.", "The groups are judged by their atoms' distances, and leave out bonds to metals.", "A label such as C1 counts that element's sites, in the structure's order.", "The formation energy is relative to graphite, H₂ molecules, N₂ molecules and solid I₂.", "Our list of phases has no other structure of this formula, so none was compared."], "caution": "Some of these results are doubtful; see the notes after them.", "structure": {"cell": {"a": 4.135, "b": 7.189, "c": 18.991, "alpha": 96.06, "beta": 94.59, "gamma": 99.16}, "sites": [["C", "2i", 0.0059, 0.3015, 0.2878], ["C", "2i", 0.0137, 0.4429, 0.4704], ["C", "2i", 0.0429, 0.341, 0.4163], ["C", "2i", 0.0872, 0.2358, 0.3521], ["C", "2i", 0.1925, 0.063, 0.2215], ["C", "2i", 0.2226, 0.0643, 0.3502], ["C", "2i", 0.2778, 0.9775, 0.2824], ["C", "2i", 0.3019, 0.9786, 0.4111], ["C", "2i", 0.4132, 0.8086, 0.277], ["C", "2i", 0.418, 0.4616, 0.9688], ["C", "2i", 0.4333, 0.8143, 0.4045], ["C", "2i", 0.4899, 0.7291, 0.3374], ["H", "2i", 0.1008, 0.5703, 0.7129], ["H", "2i", 0.2384, 0.0002, 0.1695], ["H", "2i", 0.254, 0.0421, 0.4627], ["H", "2i", 0.4532, 0.744, 0.2248], ["H", "2i", 0.4065, 0.4003, 0.6657], ["H", "2i", 0.4924, 0.7471, 0.4512], ["N", "2i", 0.0563, 0.217, 0.2241], ["I", "2i", 0.2158, 0.6116, 0.8906], ["I", "2i", 0.3353, 0.1673, 0.9397]], "relaxed_in": "r²SCAN+rVV10", "before_relaxation": {"source": "a measured one from the Crystallography Open Database", "space_group": "P-1", "cell": {"a": 4.213, "b": 7.362, "c": 19.278, "alpha": 97.22, "beta": 94.07, "gamma": 98.13}, "sites": [["C", "2i", 0.005, 0.309, 0.2897], ["C", "2i", 0.019, 0.443, 0.4696], ["C", "2i", 0.04, 0.349, 0.4144], ["C", "2i", 0.089, 0.2456, 0.3497], ["C", "2i", 0.182, 0.077, 0.2216], ["C", "2i", 0.218, 0.0765, 0.3471], ["C", "2i", 0.268, 0.9915, 0.2789], ["C", "2i", 0.3, 0.994, 0.4061], ["C", "2i", 0.397, 0.8235, 0.2732], ["C", "2i", 0.415, 0.4582, 0.9684], ["C", "2i", 0.426, 0.832, 0.3969], ["C", "2i", 0.472, 0.748, 0.3311], ["H", "2i", 0.0885, 0.5832, 0.7069], ["H", "2i", 0.2244, 0.0221, 0.1777], ["H", "2i", 0.2684, 0.0481, 0.4508], ["H", "2i", 0.4304, 0.7651, 0.2293], ["H", "2i", 0.4445, 0.3628, 0.6735], ["H", "2i", 0.4824, 0.7768, 0.436], ["N", "2i", 0.048, 0.2269, 0.2237], ["I", "2i", 0.2271, 0.6005, 0.892], ["I", "2i", 0.3311, 0.1712, 0.9441]]}}, "values": {"formation_energy_eV_per_atom": 0.213, "energy_above_hull_meV_per_atom": 388, "cohesive_energy_eV_per_atom": 5.23, "band_gap_eV": 1.36, "gap_is_direct": true, "least_direct_gap_eV": 1.36, "density_g_per_cm3": 2.52, "volume_Å3_per_atom": 13.13, "magnetic_order": "none", "formation_energy_with_spin_orbit_eV_per_atom": 0.214, "band_gap_with_spin_orbit_eV": 1.29, "least_direct_gap_with_spin_orbit_eV": 1.29, "covalent_groups_of_non_metals_per_formula_unit": {"C22H12N2": 1, "C2I4": 1}, "dimensions_of_bonding": 0, "is_polar": false, "nearest_neighbours_Å": {"C–H": 1.08, "C–C": 1.22, "C–N": 1.32, "C–I": 2.1}, "neighbours": {"C1 and C5": "1 H at 1.08 to 1.09 Å, 1 N at 1.32 to 1.34 Å and 1 C at 1.39 to 1.41 Å (N–C–C 123 to 124°)", "C2": "2 C at 1.22 and 1.34 Å (179° apart)", "C3": "2 C at 1.22 and 1.41 Å (176° apart)", "C4, C6 and C7": "3 C at 1.39 to 1.43 Å", "C8, C9, C11 and C12": "1 H at 1.08 to 1.09 Å and 2 C at 1.37 to 1.41 Å (C–C–C 120 to 121°)", "C10": "1 C at 1.34 Å and 2 I at 2.10 and 2.12 Å", "H1, H2, H3, H4, H5 and H6": "1 C at 1.08 to 1.09 Å", "N": "2 C at 1.32 and 1.34 Å (119° apart)", "I1 and I2": "1 C at 2.10 to 2.12 Å"}, "lowest_mixture_of_other_formulas": [{"formula": "C", "share_of_atoms": 0.548}, {"formula": "NH4I3", "space_group": "Pnma", "share_of_atoms": 0.191, "formation_energy_eV_per_atom": -0.387, "structure_is_from": "the Materials Project"}, {"formula": "NH4I", "space_group": "P4/nmm", "share_of_atoms": 0.143, "formation_energy_eV_per_atom": -0.499, "structure_is_from": "the Materials Project"}, {"formula": "CH4", "space_group": "I-43m", "share_of_atoms": 0.119, "formation_energy_eV_per_atom": -0.258, "structure_is_from": "the Materials Project"}], "energy_above_that_mixture_meV_per_atom": 388}, "measured": ["Measured at an unlisted temperature: a = 4.213 Å, b = 7.362 Å, c = 19.278 Å, α = 97.22°, β = 94.07° and γ = 98.13° (Crihfield et al., Crystal Growth & Design, 2003; COD 4505685). The relaxed volume is 5.7% smaller. In the measured cell, the relaxed fractional coordinates put every atom but H within 0.22 Å of its measured place, and every H within 0.39 Å. A measured place of H is often rough, above all where it was found with X-rays, which hardly see H and put it too near the atom that it is bonded to.", "Measured: volume 14.60 Å³/atom (293 K, diffraction).", "Measured: volume 13.93 Å³/atom (293 K, diffraction)."], "notes_on_the_results": {"notes": ["DFT reaches this structure both by itself and after a learned potential has taken the relaxation's first steps. No distortion of lower symmetry was looked for, except any that an order of spins or orbitals brings, so the crystal may be unstable against one.", "Its volume ends 6% smaller than in the measured structure from which it began. The calculation leaves out thermal and zero-point expansion.", "The strongest bonds, judged by their lengths, form separate C₂₂H₁₂N₂ and C₂I₄ groups, and the shortest contact between those is H–H at 2.08 Å. That joins two of one kind of part, and not parts of different kinds. Between atoms other than H it is N–I at 2.85 Å.", "No moments survive from a start with parallel spins.", "The band gap is direct, at the zone-boundary point k = (0, 0, 0.5). Here k is in the reciprocal axes of the conventional cell.", "In our tests on crystals of molecules, so narrow a gap in r²SCAN+rVV10 was typically 25 to 40% narrower than HSE06's, which may itself be too narrow."]}, "run_times": {"relaxation_and_ground_state": ["The learned potential PET-MAD, first guess at the structure, which DFT may not use (42 atoms): 30 s on 4 vCPUs (AMD EPYC).", "r²SCAN+rVV10 single point, 3 runs (42 atoms): from 7 s (15 k-points) to 11 s (18 k-points, spin-polarised) on 16 vCPUs (AMD EPYC), summing to 26 s.", "r²SCAN+rVV10 relaxation, 5 runs (42 atoms): from 20 s (15 k-points, 8 steps) to 34 s (18 k-points, 13 steps) on 16 vCPUs (AMD EPYC), summing to 2.0 min.", "r²SCAN+rVV10 single point with band energies, 2 runs (42 atoms, 18 k-points): 12 s (bands at 25 k-points) and 19 s (bands at 80 k-points) on 16 vCPUs (AMD EPYC).", "r²SCAN+rVV10+SOC single point with band energies (42 atoms, 15 k-points, bands at 12 k-points): 24 s on 16 vCPUs (Intel Xeon).", "Together these used 56 vCPU-minutes."]}}